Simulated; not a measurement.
{"formula": "K2Fe(SeO4)2·2H2O", "space_group": "P-1", "property": "band gap", "method": {"name": "HSE06, without phonons or spin–orbit coupling", "program": "dft", "known_error": "In our tests on 44 magnetic insulators of 3d metals, HSE06 missed the measured gap, mostly an edge of absorption, by 0.7 eV on average, and was usually too wide."}, "notes": ["Whether the gap is direct is judged in the zone of the magnetic cell, which is twice as large as the crystal's primitive cell and folds its bands.", "Excitations within a partly filled d shell can absorb light far below this gap.", "The remaining notes are on the crystal's structure and ground state.", "r²SCAN+U can choose the wrong magnetic order, or give one to a crystal that really has none."], "structure": {"cell": {"a": 5.605, "b": 6.526, "c": 7.471, "alpha": 110.66, "beta": 96.85, "gamma": 105.08}, "sites": [["K", "2i", 0.281, 0.681, 0.2611], ["Fe", "1a", 0, 0, 0], ["H", "2i", 0.132, 0.9868, 0.6824], ["H", "2i", 0.15, 0.156, 0.394], ["Se", "2i", 0.3635, 0.6939, 0.7725], ["O", "2i", 0.0352, 0.009, 0.2936], ["O", "2i", 0.146, 0.7233, 0.9054], ["O", "2i", 0.2701, 0.4251, 0.6135], ["O", "2i", 0.3671, 0.2553, 0.0753], ["O", "2i", 0.397, 0.8765, 0.6644]], "relaxed_in": "r²SCAN+U (U = 2.5 eV on Fe)", "starting_structure": "a calculated one from the Open Quantum Materials Database"}, "values": {"band_gap_eV": 3.13, "gap_type": "indirect, but nearly direct", "least_direct_gap_eV": 3.14, "sizes_of_the_largest_moments_within_atomic_spheres_μB": {"Fe": 3.5}}, "ground_state": {"method": "r²SCAN+U", "program": "dft", "energy_above_hull_meV_per_atom": 20, "band_gap_eV": 2.48, "magnetic_order": "antiferromagnetic"}, "run_times": {"this_property": ["HSE06 single point with band energies (38 atoms, 18 k-points, bands at 6 k-points, spin-polarised): 57 s on 16 vCPUs (AMD EPYC)."]}}